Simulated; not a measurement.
{"formula": "BiPO4", "space_group": "Pmn2_1", "property": "electric field gradients and quadrupole couplings", "method": {"name": "r²SCAN", "program": "dft", "known_error": "In our tests on 74 crystals, 83 quadrupole couplings of various elements lay typically 10% from the measured ones, and within 25% four times in five, though small ones can be far off."}, "notes": ["The gradients are for atoms at rest. Vzz is the tensor's principal value of largest size. A coupling is the size of eQVzz/h, for the isotope's tabulated quadrupole moment Q (Stone, IAEA, INDC(NDS)-0833, 2021, and for Bi arXiv:2503.19488). A site's number counts its element's sites in the structure's order. The gradients are calculated with harder PAW data than usual, which can change the gradients at elements other than Bi by about a tenth.", "Spin–orbit coupling is left out, which can move the gradients at and beside Bi. In our tests it moved some heavy elements' by next to nothing, and Bi's in Bi₂Se₃ by over half.", "The remaining notes are on the crystal's structure and ground state.", "With spin–orbit coupling a gap in r²SCAN is usually too narrow, so it needn't be nearer the real one than the gap without."], "caution": "Some of these results are doubtful; see the notes after them.", "structure": {"cell": {"a": 6.983, "b": 4.845, "c": 4.781}, "sites": [["Bi", "2a", 0, 0.1279, 0], ["P", "2a", 0, 0.6797, 0.4664], ["O", "2a", 0, 0.3699, 0.4136], ["O", "2a", 0, 0.7101, 0.7863], ["O", "4b", 0.1726, 0.8317, 0.3285]], "relaxed_in": "r²SCAN", "starting_structure": "a calculated one from the Alexandria database"}, "values": {"sites": {"Bi": {"Vzz_1e21_V_per_m2": -23.0, "asymmetry": 0.29, "Vzz_axis": "towards a neighbouring O", "isotope": "209Bi", "quadrupole_coupling_size_MHz": 235, "highest_NQR_line_MHz": 38.9}, "P": {"Vzz_1e21_V_per_m2": 1.84, "asymmetry": 0.72}, "O1": {"Vzz_1e21_V_per_m2": 8.22, "asymmetry": 0.43, "isotope": "17O", "quadrupole_coupling_size_MHz": 5.09, "highest_NQR_line_MHz": 1.48}, "O2": {"Vzz_1e21_V_per_m2": 7.91, "asymmetry": 0.61, "isotope": "17O", "quadrupole_coupling_size_MHz": 4.9, "highest_NQR_line_MHz": 1.38}, "O3": {"Vzz_1e21_V_per_m2": -7.97, "asymmetry": 0.97, "isotope": "17O", "quadrupole_coupling_size_MHz": 4.93, "highest_NQR_line_MHz": 1.31}}}, "ground_state": {"method": "r²SCAN", "program": "dft", "energy_above_hull_meV_per_atom": 29, "magnetic_order": "none"}, "notes_on_the_results": {"notes": ["By Löwdin's projections, Bi's p orbital along the axis of Vzz holds 0.48 electrons, and the two across it 0.46 each on average. These counts move charge from anions to cations, so they compare only between sites with like neighbours, and to about 0.03 electron. In our tests an imbalance of under 0.2 electron followed the gradient poorly.", "Where the asymmetry is near 1, Vzz's sign and axis say little.", "The remaining notes are on the crystal's structure and ground state.", "The crystal lies 29 meV per atom above another structure of this formula, one from the Materials Project in space group P2_1/c.", "Without spin–orbit coupling, a wide gap in r²SCAN of an oxide of Bi is typically within about 10% of the measured edge of absorption."]}, "run_times": {"this_property": ["r²SCAN single point with electric field gradients (12 atoms, 240 k-points, 800 eV cutoff): 39 s on 4 vCPUs (Intel Xeon).", "r²SCAN single point (12 atoms, 240 k-points): 24 s on 4 vCPUs (Intel Xeon).", "Together these used 4.2 vCPU-minutes."]}}